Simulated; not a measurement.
{"formula": "ZnSbF5", "space_group": "C2/c", "property": "Mössbauer parameters", "of": {"nucleus": "121Sb"}, "method": {"name": "r²SCAN", "program": "dft", "known_error": "In our tests its isomer shifts missed 16 measured ones by 0.5 mm/s on average, and its quadrupole couplings missed 83 measured ones of various elements, three of them Sb's, by 10% in the median."}, "notes": ["The parameters are for atoms at rest. Velocities are for the γ ray of 37.13 keV. The coupling is eQVzz, for the ground level's tabulated quadrupole moment Q of −543 mb (Stone, IAEA, INDC(NDS)-0833, 2021).", "The isomer shift is against InSb, from the density at the nucleus by a straight line that is fitted to the measured shifts of 16 sites. In our tests that line put InSb itself at +0.47 mm/s, and not at zero. How well it ranks similar crystals hasn't been tested.", "Spin–orbit coupling is left out, which can move the gradients at and beside Sb. In our tests it moved some heavy elements' by next to nothing, and Bi's in Bi₂Se₃ by over half.", "The remaining notes are on the crystal's structure and ground state.", "The gap of a halide in r²SCAN is typically 25 to 35% too narrow, by our tests."], "caution": "The crystal's structure or ground state is in some doubt; see the notes after the results.", "structure": {"cell": {"a": 8.247, "b": 6.887, "c": 7.644, "beta": 109.52}, "sites": [["Zn", "4a", 0, 0, 0], ["Sb", "4e", 0, 0.4947, 0.25], ["F", "4e", 0, 0.0602, 0.25], ["F", "8f", 0.051, 0.3044, 0.5881], ["F", "8f", 0.2511, 0.0619, 0.0832]], "relaxed_in": "r²SCAN", "starting_structure": "a calculated one from the Alexandria database"}, "values": {"sites": {"Sb": {"isomer_shift_mm_per_s": -7.35, "quadrupole_coupling_mm_per_s": 11.02, "Vzz_1e21_V_per_m2": -25.1, "asymmetry": 0.54, "Vzz_axis": "along b"}}}, "ground_state": {"method": "r²SCAN", "program": "dft", "energy_above_hull_meV_per_atom": 64, "magnetic_order": "none"}, "notes_on_the_results": {"notes": ["By Löwdin's projections, Sb's valence shell holds 1.82 s and 1.44 p electrons, of which the p orbital along the axis of Vzz holds 0.62 electrons, and the two across it 0.41 each on average. These counts move charge from anions to cations, so they compare only between sites with like neighbours, and to about 0.03 electron. In our tests such counts followed large changes of a gradient, but not always those of about 10%. In a few test crystals an s electron was worth about −19 mm/s of shift, and a p electron +1.", "The remaining notes are on the crystal's structure and ground state.", "Another structure of this formula, one from the Materials Project in space group P2_1/c, lies 28 meV per atom below the crystal."]}, "run_times": {"this_property": ["r²SCAN single point with electric field gradients (14 atoms, 192 k-points): 14 s on 4 vCPUs (AMD EPYC).", "r²SCAN single point (14 atoms, 192 k-points): 30 s on 4 vCPUs (AMD EPYC).", "Together these used 2.9 vCPU-minutes."]}}